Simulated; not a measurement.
{"formula": "Y8As3S4", "space_group": "C2/m", "property": "optical response and colour of a metal", "method": {"name": "r²SCAN", "program": "dft", "known_error": "In our tests on 21 metals, its reflectance near 633 nm missed the measured one by 4 percentage points in the median, but by 19 to 28 in copper, TiN and AuAl₂, and in an earlier test by 38 in VN."}, "notes": ["The spectrum is that of independent particles, without local fields or spin–orbit coupling. The free electrons' damping isn't calculated, but taken as 0.1 eV. The transitions between bands are smeared by 0.1 eV, and their lifetimes, which would smooth peaks and dips, are left out.", "A reflectance is a flat surface's at normal incidence, and the colour is that of its mirror reflection in daylight. They and ε are means over polarisations. The film is free-standing and has that mean ε, and the sunlight is AM1.5G. The sphere is far smaller than the wavelength, and a value for a range is a mean over photon energy. The dip is the lowest clear local minimum from 390 to 750 nm, and its place is only rough.", "The lowest plasmon is taken as the first energy at which ε₁ rises through zero with an ε₂ under 2, or under 5 if that zero is sharp. The strongest peak of energy loss can lie far higher. Over 8 eV ε₁ often grazes zero, so the plasmon can be many eV wide, and another zero could have counted. Its energy hasn't been tested against measurement."], "structure": {"cell": {"a": 11.243, "b": 11.268, "c": 7.951, "beta": 134.8}, "sites": [["Y", "4g", 0, 0.2504, 0], ["Y", "4h", 0, 0.2534, 0.5], ["Y", "4i", 0.2522, 0, 0.5025], ["Y", "4i", 0.2559, 0, 0.0091], ["As", "2a", 0, 0, 0], ["As", "4f", 0.25, 0.25, 0.5], ["S", "2b", 0, 0.5, 0], ["S", "2d", 0, 0.5, 0.5], ["S", "4e", 0.25, 0.25, 0]], "relaxed_in": "r²SCAN", "starting_structure": "a calculated one from the Alexandria database"}, "values": {"unscreened_plasma_energy_of_free_electrons_eV": 2.84, "polarisation_of_plasmon_and_onset": "none, as they are those of the mean ε", "lowest_plasmon_eV": 16.83, "interband_onset_eV": null, "reflectance_percent": {"450 nm": 22, "550 nm": 24, "633 nm": 36, "650 nm": 40}, "permittivity_at_633_nm": {"ε1": -1.1, "ε2": 4.5}, "dip_in_reflectance": {"wavelength_nm": 450, "reflectance_percent": 22}, "interband_ε2": {"0.5 eV": 45, "0.75 eV": 39, "1 eV": 21, "1.25 eV": 15, "1.5 eV": 9.8, "2 eV": 4.2, "3 eV": 5.1, "5 eV": 5.7}, "plasmonic_quality_−ε1/ε2_at_633_nm": 0.25, "colour_CIELAB": {"L*": 58, "a*": 7, "b*": 4, "C*": 9}, "sunlight_absorbed_by_an_opaque_piece_percent": 52, "daylight_through_a_10_nm_film_percent": 63, "width_of_hyperbolic_range_eV": 0.0, "absorption_of_a_small_sphere_in_water_um2_per_um3": {"400 to 700 nm": 25, "700 to 1350 nm": 12}, "mean_interband_ε2_from_800_to_2500_nm": 25}, "ground_state": {"method": "r²SCAN", "program": "dft", "energy_above_hull_meV_per_atom": 21, "magnetic_order": "none"}, "notes_on_the_results": {"notes": ["The mean ε₁ first rises through zero at 2.05 eV, but with an ε₂ of 4.2 that is too damped to count as a plasmon. With such a loss a zero counts only if its width is under a fifth of its energy, and this one's width is 0.69 eV. The lowest zero that is sharp, or has little loss, is the plasmon at 16.83 eV.", "Up to 8 eV, the mean ε₂ of the transitions between bands has a local peak of 7.1 at 7.0 eV. It is already over 1 at 0.3 eV, the lowest energy that is looked at, so no onset is given. A clear window, in which it stays under 1 just above the plasmon, is looked for only where the plasmon lies under 5 eV.", "At 633 nm, depending on the polarisation, the reflectance runs from 34 to 37%, a contrast of 3 points.", "Between 0.5 and 5 eV, a small sphere of it in water absorbs with its most prominent peak at 1.87 eV, where its cross-section for each volume is 39 μm² per μm³ and ε is −2.4 + 4.7i for the polarisation that absorbs most. The sphere's plasmon needs ε₁ near −3.5 and a small ε₂.", "From 7.10 eV to 7.16 eV, ε₁ is negative for one polarisation and positive for another. But to count as hyperbolic it has to be larger in size than ε₂ in both, and no such range is 0.05 eV wide. Within that stretch it comes nearest at 7.13 eV, where ε is −0.19 + 7.5i along b and 0.24 + 7.3i perpendicular to the ab plane."]}, "run_times": {"this_property": ["r²SCAN single point with independent-particle optics (15 atoms, 192 k-points, 96-point k-mesh for the optics, 219 bands, k·p interpolation between the k-points): 4.0 min on 4 vCPUs (Intel Xeon 6975P-C)."]}}